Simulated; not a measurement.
{"formula": "Hf4NiCuP2", "space_group": "Pm", "property": "relaxed structure and formation energy", "method": {"name": "r²SCAN", "program": "dft", "known_error": "On compounds other than oxides and halides in our tests, it missed measured formation enthalpies by 0.06 eV per atom and volumes by 1.6% on average. Its competing phases and elements may have used any of our builds. Put on one zero, their energies agreed within 0.13 meV per atom in nine of ten, but about one magnetic run in fifty ended in another state."}, "notes": ["A learned potential took the relaxation's first steps, and DFT finished it. No distortion of lower symmetry was looked for, except any that an order of spins or orbitals brings, so the crystal may be unstable against one.", "In our tests the cohesive energies of 22 transition metals missed by 0.4 eV per atom on average, and a compound carries its elements' errors in proportion.", "The states at the Fermi level are averaged over about 0.1 eV.", "A label such as Hf1 counts that element's sites, in the structure's order.", "Our list of phases has no other structure of this formula, so none was compared."], "values": {"formation_energy_eV_per_atom": -0.948, "energy_above_hull_meV_per_atom": 4, "cohesive_energy_eV_per_atom": 6.04, "band_gap_eV": 0.0, "states_at_fermi_level_per_eV_per_atom": 0.62, "unenhanced_sommerfeld_coefficient_mJ_per_K2_per_mol_of_atoms": 1.46, "density_g_per_cm3": 11.47, "volume_Å3_per_atom": 16.26, "magnetic_order": "none", "formation_energy_with_spin_orbit_eV_per_atom": -0.949, "band_gap_with_spin_orbit_eV": 0.0, "states_at_fermi_level_with_spin_orbit_per_eV_per_atom": 0.62, "dimensions_of_bonding": 3, "is_polar": true, "nearest_neighbours_Å": {"Ni–P": 2.28, "Cu–P": 2.31, "Hf–Ni": 2.66, "Hf–P": 2.66}, "neighbours": {"Hf1": "4 P (2 at 2.66, 1 at 2.69 and 1 at 2.86 Å), 2 Cu at 2.70 Å, 1 Ni at 2.82 Å and 8 Hf at 3.28 to 3.58 Å", "Hf2": "3 P (2 at 2.68 and 1 at 2.91 Å), 2 Cu at 2.71 Å, 2 Ni at 2.72 and 2.80 Å and 8 Hf at 3.25 to 3.58 Å", "Hf3": "2 Ni at 2.66 Å, 3 P (2 at 2.71 and 1 at 2.83 Å), 2 Cu at 2.72 and 2.84 Å and 8 Hf at 3.27 to 3.58 Å", "Hf4": "2 Ni at 2.68 Å, 4 P (2 at 2.69, 1 at 2.70 and 1 at 2.81 Å), 1 Cu at 2.88 Å and 8 Hf at 3.25 to 3.58 Å", "Ni": "2 P at 2.28 Å (103° apart) and 7 Hf at 2.66 to 2.82 Å", "Cu": "2 P at 2.31 Å (101° apart) and 7 Hf at 2.70 to 2.88 Å", "P1": "2 Cu at 2.31 Å (101° apart) and 7 Hf at 2.69 to 2.91 Å", "P2": "2 Ni at 2.28 Å (103° apart) and 7 Hf at 2.66 to 2.83 Å"}, "shortest_distances_of_other_pairs_Å": {"Ni–Ni": 3.58, "Cu–Cu": 3.58}, "lowest_mixture_of_other_formulas": [{"formula": "Hf2CuP", "space_group": "P2_1/m", "share_of_atoms": 0.5, "formation_energy_eV_per_atom": -0.865, "structure_is_from": "Alexandria"}, {"formula": "Hf2NiP", "space_group": "P2_1/m", "share_of_atoms": 0.5, "formation_energy_eV_per_atom": -1.039, "structure_is_from": "the Materials Project"}], "energy_above_that_mixture_meV_per_atom": 4}, "structure": {"cell": {"a": 5.183, "b": 3.578, "c": 7.451, "beta": 109.71}, "sites": [["Hf", "1a", 0, 0, 0], ["Hf", "1a", 0.4965, 0, 0.4919], ["Hf", "1b", 0.0561, 0.5, 0.6367], ["Hf", "1b", 0.5623, 0.5, 0.1465], ["Ni", "1a", 0.9232, 0, 0.3568], ["Cu", "1b", 0.639, 0.5, 0.7817], ["P", "1a", 0.4143, 0, 0.8597], ["P", "1b", 0.1384, 0.5, 0.2798]], "relaxed_in": "r²SCAN", "before_relaxation": {"source": "a calculated one from the Open Quantum Materials Database", "space_group": "Pm", "cell": {"a": 5.203, "b": 3.596, "c": 7.448, "beta": 110.1}, "sites": [["Hf", "1a", 0, 0, 0], ["Hf", "1a", 0.4947, 0, 0.4926], ["Hf", "1b", 0.0541, 0.5, 0.6368], ["Hf", "1b", 0.5612, 0.5, 0.1481], ["Ni", "1a", 0.9228, 0, 0.358], ["Cu", "1b", 0.6369, 0.5, 0.7822], ["P", "1a", 0.4121, 0, 0.8616], ["P", "1b", 0.1395, 0.5, 0.2791]]}}, "notes_on_the_results": {"notes": ["The values with spin–orbit coupling rest on a further run, with no atom moved. All the others leave it out. The coupling's change in the states at the Fermi level is only rough, above all near a band's edge, since its tetrahedra aren't corrected for the bands' curvature.", "The hull is built from a list of measured and predicted phases of these elements, in the same method. Most of those were relaxed by a learned potential and then loosely by DFT, which in a few left the potential's cell as it was. Where a further search of such a phase's structure and magnetic order ended lower and lowers the hull, that result counts.", "Through their 4 P, Hf1 and Hf4 each share edges with 5 Hf, and corners with 14 Hf (Hf–P–Hf 74 to 152°). Through their 3 P, Hf2 and Hf3 each share edges with 3 Hf, and corners with 12 Hf (Hf–P–Hf 74 to 152°). That count leaves out Ni and Cu.", "The formation energy is relative to hcp Hf, ferromagnetic fcc Ni, fcc Cu and black P (measured enthalpies usually start from red P or else from white P, which lies higher).", "No lower state came from starting with parallel or opposed spins. The relaxation ended with a net 0.08 μB in its cell of 8 atoms, which counts as only a trace, so the final run had no spin."]}, "run_times": {"relaxation_and_ground_state": ["The learned potential PET-OMat, first guess at the structure, which DFT may not use (8 atoms): 11 s on 4 vCPUs (AMD EPYC).", "r²SCAN single point, 8 runs (8 atoms): from 20 s (240 k-points, light settings) to 48 s (240 k-points, spin-polarised, light settings) on 4 vCPUs (AMD EPYC), summing to 4.1 min.", "r²SCAN single point, 5 runs: from 18 s (8 atoms, 672 k-points) to 33 s (16 atoms, 120 k-points, spin-polarised, light settings) on 16 vCPUs (AMD EPYC), summing to 2.5 min.", "r²SCAN relaxation, 3 runs (8 atoms): from 36 s (672 k-points, 4 steps) to 51 s (288 k-points, spin-polarised, 6 steps) on 16 vCPUs (AMD EPYC), summing to 2.3 min.", "r²SCAN single point with band energies (8 atoms, 336 k-points, bands at 481 k-points): 29 s on 16 vCPUs (AMD EPYC).", "r²SCAN single point with density of states (8 atoms, 144 k-points, 1,152-point k-mesh for the density of states): 18 s on 16 vCPUs (AMD EPYC).", "r²SCAN+SOC single point with density of states (8 atoms, 144 k-points, 1,152-point k-mesh for the density of states): 55 s on 16 vCPUs (AMD EPYC).", "Together these used 2.0 vCPU-hours."]}}